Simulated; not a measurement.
{"formula": "CuScSnSeS2", "space_group": "Cmcm", "property": "large polarons", "method": {"name": "r²SCAN, by Fröhlich's model and Feynman's solution of it, from the band masses, the Born charges and the vibrations at Γ", "program": "dft", "known_error": "In our tests on six simple semiconductors and halides, the electrons' coupling lay within 20% of the value that follows from measurements in five (listed by Devreese, arXiv:cond-mat/0004497) and was half of it in CuCl (whose measured phonon we took from memory), and holes, edges of d or f bands and compounds of Pb, Bi or Po weren't tested."}, "notes": ["The values leave out spin–orbit coupling.", "The remaining notes are on the crystal's structure and ground state.", "r²SCAN puts Cu's and Ag's filled d levels too high, so such a compound's gap is typically 0.6 to 1.1 eV too narrow, and can close."], "caution": "Some of these results are doubtful; see the notes after them.", "values": {"electron_frohlich_coupling": null, "electron_polaron_binding_meV": null, "electron_polaron_mass_m_e": null, "hole_frohlich_coupling": null, "hole_polaron_binding_meV": null, "hole_polaron_mass_m_e": null, "mean_longitudinal_polar_phonon_meV": null}, "structure": {"cell": {"a": 3.803, "b": 12.922, "c": 10.065}, "sites": [["Cu", "4c", 0, 0.4658, 0.25], ["Sc", "4a", 0, 0, 0], ["Sn", "4c", 0, 0.7689, 0.25], ["Se", "4c", 0, 0.086, 0.25], ["S", "8f", 0, 0.3691, 0.0615]], "relaxed_in": "r²SCAN", "starting_structure": "a calculated one from the Open Quantum Materials Database"}, "ground_state": {"method": "r²SCAN", "program": "dft", "energy_above_hull_meV_per_atom": 102, "magnetic_order": "none"}, "notes_on_the_results": {"notes": ["A vibration at Γ is imaginary, at 73i cm⁻¹, so the crystal would distort. That vibration's kinetic energy is 57% Sn and 28% S. The model can't be solved with that vibration. ε∞, which doesn't depend on the vibrations, is 11.71."]}, "run_times": {"this_property": ["r²SCAN DFPT Γ-point phonons, permittivity and Born charges with their ground state (12 atoms, 96 k-points, further k-points of its own for the field's response): 73 s on 16 vCPUs (Intel Xeon).", "r²SCAN single point with band energies (12 atoms, 96 k-points, bands at 197 k-points): 14 s on 16 vCPUs (Intel Xeon).", "r²SCAN single point with band energies, 5 runs (12 atoms, 96 k-points): from 16 s (bands at 1 k-point) to 34 s (bands at 56 k-points) on 4 vCPUs (Intel Xeon), summing to 1.8 min.", "Together these used 30 vCPU-minutes."]}}